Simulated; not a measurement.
{"formula": "Li3IrH4", "space_group": "Cmcm", "property": "relaxed structure and formation energy", "method": {"name": "r²SCAN", "program": "dft", "known_error": "On compounds other than oxides and halides in our tests, it missed measured formation enthalpies by 0.06 eV per atom and volumes by 1.6% on average. Its competing phases and elements may have used any of our builds. Put on one zero, their energies agreed within 0.13 meV per atom in nine of ten, but about one magnetic run in fifty ended in another state."}, "notes": ["A learned potential took the relaxation's first steps, and DFT finished it. No distortion of lower symmetry was looked for, except any that an order of spins or orbitals brings, so the crystal may be unstable against one.", "The values with spin–orbit coupling rest on a further run, with no atom moved. All the others leave it out.", "The hull is built from a list of measured and predicted phases of these elements, in the same method. Most of those were relaxed by a learned potential and then loosely by DFT, which in a few left the potential's cell as it was.", "In our tests the cohesive energies of 22 transition metals missed by 0.4 eV per atom on average, and a compound carries its elements' errors in proportion.", "The formation energy leaves out zero-point energy, which matters with so much hydrogen.", "A label such as Li1 counts that element's sites, in the structure's order.", "The formation energy is relative to bcc Li, fcc Ir and H₂ molecules.", "Our list of phases has no other structure of this formula, so none was compared.", "Its two gaps alone don't show whether spin–orbit coupling has inverted the bands.", "With spin–orbit coupling a gap in r²SCAN is usually too narrow, unless the bands are inverted, so it needn't be nearer the real one than the gap without."], "caution": "Some of these results are doubtful; see the notes after them.", "values": {"formation_energy_eV_per_atom": -0.481, "energy_above_hull_meV_per_atom": 10, "cohesive_energy_eV_per_atom": 3.13, "band_gap_eV": 0.35, "gap_is_direct": false, "least_direct_gap_eV": 0.41, "density_g_per_cm3": 4.89, "volume_Å3_per_atom": 9.22, "magnetic_order": "none", "formation_energy_with_spin_orbit_eV_per_atom": -0.473, "band_gap_with_spin_orbit_eV": 0.22, "least_direct_gap_with_spin_orbit_eV": 0.28, "dimensions_of_bonding": 3, "is_polar": false, "nearest_neighbours_Å": {"Ir–H": 1.67, "Li–H": 1.92}, "neighbours": {"Li1": "6 H (2 at 1.99 and 4 at 2.26 Å)", "Li2": "5 H at 1.92 to 2.20 Å", "Ir": "4 H at 1.67 Å [IrH₄ square, angles 85 to 92°]", "H1": "1 Ir at 1.67 Å and 4 Li (2 at 1.93, 1 at 1.99 and 1 at 2.20 Å)", "H2": "1 Ir at 1.67 Å and 4 Li (1 at 1.92, 1 at 2.14 and 2 at 2.26 Å)"}, "shortest_distances_of_other_pairs_Å": {"Li–Ir": 2.56, "Li–Li": 2.71, "Ir–Ir": 3.81}, "lowest_mixture_of_other_formulas": [{"formula": "Li3IrH6", "space_group": "Pnma", "share_of_atoms": 0.694, "formation_energy_eV_per_atom": -0.531, "structure_is_from": "the Materials Project"}, {"formula": "LiH", "space_group": "Fm-3m", "share_of_atoms": 0.167, "formation_energy_eV_per_atom": -0.468, "structure_is_from": "the Materials Project"}, {"formula": "Li3Ir2", "space_group": "P4_132", "share_of_atoms": 0.139, "formation_energy_eV_per_atom": -0.314, "structure_is_from": "our own calculations"}], "energy_above_that_mixture_meV_per_atom": 10}, "structure": {"cell": {"a": 3.809, "b": 8.893, "c": 8.71}, "sites": [["Li", "4c", 0, 0.0145, 0.25], ["Li", "8f", 0, 0.3311, 0.0739], ["Ir", "4c", 0, 0.7062, 0.25], ["H", "8f", 0, 0.1636, 0.6115], ["H", "8f", 0, 0.4323, 0.6212]], "relaxed_in": "r²SCAN", "before_relaxation": {"source": "a guess, made by putting other elements into another crystal's structure, and relaxing or resizing it with learned potentials", "space_group": "Cmcm", "cell": {"a": 3.764, "b": 9.021, "c": 8.866}, "sites": [["Li", "4c", 0, 0.0268, 0.25], ["Li", "8f", 0, 0.3326, 0.0741], ["Ir", "4c", 0, 0.7203, 0.25], ["H", "8f", 0, 0.1499, 0.6159], ["H", "8f", 0, 0.4158, 0.6222]]}}, "notes_on_the_results": {"notes": ["With a gap as narrow as this crystal's, r²SCAN can put the wrong valley lowest, as it does in Ge.", "Through its 6 H, Li1 shares edges with 6 Li and 3 Ir, and corners with 6 Li (Li–H–Li 122 to 170°). Through its 5 H, Li2 shares edges with 5 Li and 1 Ir, and corners with 5 Li (Li–H–Li 122 to 170°) and 3 Ir. Through its 4 H, Ir shares edges with 5 Li, and corners with 6 Li.", "No moments survive from a start with parallel spins.", "The band gap is indirect, from a point near k = (0.5, 0.11, 0) to a point near k = (0.53, 0, 0). At their nearest, the two edges' k-points lie 0.10 Å⁻¹ apart. The least direct gap lies at a point near k = (0.53, 0.01, 0.01). Here k is in the reciprocal axes of the conventional cell.", "In r²SCAN, a gap as narrow as this crystal's is often half the real one, or less."]}, "run_times": {"relaxation_and_ground_state": ["The learned potential PET-MAD, first guess at the structure, which DFT may not use (16 atoms): 9 s on 4 vCPUs (AMD EPYC).", "r²SCAN single point, 4 runs (16 atoms): from 5 s (80 k-points) to 14 s (384 k-points) on 4 vCPUs (Intel Xeon), summing to 35 s.", "r²SCAN relaxation (16 atoms, 144 k-points, 6 steps): 5 s on 16 vCPUs (Intel Xeon).", "r²SCAN single point with band energies (16 atoms, 180 k-points, bands at 161 k-points): 7 s on 16 vCPUs (Intel Xeon).", "r²SCAN single point with band energies, 5 runs (16 atoms, 180 k-points): from 8 s (bands at 15 k-points) to 15 s (bands at 47 k-points) on 4 vCPUs (Intel Xeon), summing to 54 s.", "r²SCAN+SOC single point with band energies, 2 runs (16 atoms, 80 k-points): 6 s (bands at 14 k-points) and 7 s (with a search for the band edges over many further k-points) on 16 vCPUs (Intel Xeon).", "Together these used 13 vCPU-minutes."]}}